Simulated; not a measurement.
{"formula": "SmFeO3", "space_group": "Pnma", "property": "Bader charges", "method": {"name": "r²SCAN+U (U = 2.5 eV on Fe), with Bader's analysis of the density", "program": "our DFT code", "known_error": "In our tests on ten compounds of lanthanides with 4f in the core, our DFT code's charge on the lanthanide was 0.03 to 0.08 e higher than VASP's, and no other element's differed by more."}, "notes": ["A Bader charge is not an oxidation state: in a salt it's usually smaller, and in an alloy it also counts how the atoms share the space.", "Our own script averages the atoms' charges, and gives any maximum of the density on a bond between two like atoms of a non-metal or metalloid to those atoms.", "The remaining notes are on the crystal's structure and ground state.", "Sm is calculated as trivalent, with its 4f electrons held in the core, so their moment and levels are left out. Its PAW file is pslibrary's, regenerated with an added f projector that was set by agreement with VASP.", "Sm's empty 4f level may really lie below the conduction band, and narrow the gap.", "In our tests on oxides, the gap in r²SCAN with a U missed measured ones by 0.5 eV on average, and was about as often too wide as too narrow.", "r²SCAN+U can choose the wrong magnetic order, or give one to a crystal that really has none."], "caution": "The crystal's structure or ground state is in some doubt; see the notes after the results.", "values": {"mean_charges_e": {"Sm": 2.2, "Fe": 1.89, "O": -1.36}, "mean_basin_volumes_Å3": {"Sm": 14.7, "Fe": 7.3, "O": 12.1}}, "structure": {"cell": {"a": 5.626, "b": 7.716, "c": 5.384}, "sites": [["Sm", "4c", 0.061, 0.25, 0.5157], ["Fe", "4a", 0, 0, 0], ["O", "4c", 0.4697, 0.25, 0.4024], ["O", "8d", 0.2012, 0.5512, 0.3]], "relaxed_in": "r²SCAN+U (U = 2.5 eV on Fe)", "starting_structure": "a measured one from the Crystallography Open Database"}, "ground_state": {"method": "r²SCAN+U", "program": "our DFT code", "energy_above_hull_meV_per_atom": 0, "magnetic_order_without_4f_moments": "antiferromagnetic"}, "notes_on_the_results": {"notes": ["The remaining notes are on the crystal's structure and ground state.", "Learned potentials relaxed some other structures of this formula and put them higher, and DFT didn't calculate them, so one may still be lower."]}, "run_times": {"this_property": ["Our DFT code, r²SCAN+U single point with Bader charges (20 atoms, 180 k-points, spin-polarised): 38 s on 16 vCPUs (AMD EPYC)."]}}